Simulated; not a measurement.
{"formula": "Hf3Te2", "space_group": "I4/mmm", "property": "dilute substitutional solute", "of": {"solute": "Mn"}, "method": {"name": "r²SCAN+rVV10 supercell, relaxed in a fixed cell and corrected for its strain", "program": "dft", "known_error": "In pure non-magnetic metals, plain r²SCAN missed 22 measured heats of solution by 0.13 eV on average and up to 0.5, 32 changes of volume by 0.6 Å³ and up to 3.8, with transition metals' the worst, and 18 bindings with a vacancy by 0.07 eV and up to 0.2, and all three heats at saturation were 0.3 to 0.7 eV too high; no compound was checked."}, "notes": ["One atom of Mn took the place of one of Hf or Te in a supercell of 50 atoms that repeats every 10.8 Å, and the atoms were relaxed in the fixed cell. Each of three unlike sites was calculated.", "An element's sites are numbered in the order in which the structure lists them.", "The values leave out spin–orbit coupling."], "structure": {"cell": {"a": 3.683, "c": 18.253}, "sites": [["Hf", "2a", 0, 0, 0], ["Hf", "4e", 0, 0, 0.4064], ["Te", "4e", 0, 0, 0.1657]], "relaxed_in": "r²SCAN+rVV10", "starting_structure": "a calculated one from the Materials Project"}, "values": {"replaces": "Hf", "site": ["Hf", "4e", 0, 0, 0.4064], "heat_of_solution_from_its_element_eV": 0.79, "chemical_potential_of_the_replaced_atom_for_that_heat_from_its_element_eV": -0.29, "heat_of_solution_at_saturation_eV": 0.96, "change_of_volume_Å3_per_solute_atom": -0.5, "solute_moment_μB": 4.0}, "ground_state": {"method": "r²SCAN+rVV10", "program": "dft", "energy_above_hull_meV_per_atom": 0, "magnetic_order": "none"}, "notes_on_the_results": {"notes": ["Its heat of solution on Hf2 is 0.79 eV, counted from antiferromagnetic δ-Mn (space group Im-3m, lower in r²SCAN+rVV10 than its usual form). That is for the growth of the host that favours the solute most, with a chemical potential, counted from the element at 0 K, of −0.29 eV for Hf, in equilibrium with solid Hf₅Te₈ (structure by analogy). The heat would be 0.86 eV on Hf1 and 1.82 eV on Te, in the growth that favours each. So those differences needn't be site preferences. The Mn prefers the site of Hf2 to that of Te by 1.47 eV where the host is grown poorest in Hf, and the site of Hf2 to that of Te by 0.74 eV where it is poorest in Te. At saturation the heat on Hf2 is 0.96 eV, with chemical potentials, counted from the elements at 0 K, of −0.16 eV for Mn and −0.29 eV for Hf, in equilibrium with solid HfMn₂ from the Materials Project and solid Hf₅Te₈ (structure by analogy). That heat depends on how stable solid Hf₅Te₈ really is, for which only a predicted structure was used. The higher the heat at saturation, the less dissolves.", "With the Mn on Hf2, relaxing moves the nearest atoms: 4 Te by 0.04 Å inwards; 5 Hf by 0.02 Å outwards. The Mn ends 0.28 Å off the site, and as nearest neighbours has 5 Hf at 2.99 to 3.15 Å and 4 Te at 3.01 Å. By the cell's stress and the host's bulk modulus, each atom of Mn would shrink the crystal by 0.5 Å³, or 2% of a mean atom's volume. The Mn has a moment of 4.03 μB. A real solute's may fluctuate or be screened, which this calculation can't show, and its size and heat depend on it. The cell has a net moment of 2.54 μB, along the solute's. The host's largest moments, up to 0.14 μB, are on 4 Hf at 3.1 Å from the solute's site.", "On Hf1 the Mn would change the volume by −2.0 Å³, has a moment of 4.01 μB, and has 2 Te at 2.98 Å and 8 Hf at 3.06 Å. On Te it would change the volume by −4.1 Å³, has a moment of 4.21 μB, and has 5 Hf at 2.93 to 2.97 Å.", "No site between the atoms was calculated. Each cell was relaxed again after the Mn had been pushed 0.3 Å off its place, so that no symmetry could hold it. That gained no more than 0.02 eV. A lower form may still have been missed. Zero-point motion and the entropy of vibrations are left out."]}, "run_times": {"this_property": ["Choice of a supercell: 2 s on 16 vCPUs (AMD EPYC).", "r²SCAN+rVV10 single point (5 atoms, 1,200 k-points): 72 s on 4 vCPUs (AMD EPYC).", "r²SCAN+rVV10 single point, 2 runs (5 atoms, 1,200 k-points): 36 to 77 s each on 4 vCPUs (AMD EPYC).", "r²SCAN+rVV10 single point, 4 runs (50 atoms, spin-polarised): from 2.0 min (18 k-points) to 8.7 min (120 k-points) on 16 vCPUs (AMD EPYC), summing to 17 min.", "r²SCAN+rVV10 single point, 2 runs (50 atoms, 120 k-points, spin-polarised): 9.8 to 11 min each on 32 vCPUs.", "r²SCAN+rVV10 relaxation in a fixed cell, 12 runs (50 atoms, 18 k-points): from 61 s (4 steps) to 9.8 min (spin-polarised, 10 steps) on 16 vCPUs (AMD EPYC), summing to 53 min.", "Together these used 30 vCPU-hours.", "Its runs, timed or not, include those on the perfect crystal, but not any shared ones behind its elements' energies and its competing phases."]}}